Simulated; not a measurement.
{"formula": "Rb2Co2O3", "space_group": "Pnma", "property": "dielectric response", "method": {"name": "r²SCAN+U (U = 2.3 eV on Co) finite displacements for the vibrations and the Born charges, by forces and Berry phases, and HSE06 perturbation theory for the electronic permittivity, at 0 K, in its magnetic order", "program": "dft", "known_error": "In our tests of this method on magnetic insulators in which HSE06 gave a value, most of them with a U, the electronic permittivity was typically 5% from the measured one (12 crystals, whose mean errors reached 10%), and the static one typically 7% (15, many measured at room temperature, whose mean errors reached 21%)."}, "notes": ["Perturbation theory here doesn't take r²SCAN with spin, so the electronic permittivity is HSE06's, on the same structure.", "The indices and the reflectance, at normal incidence, hold well below the gap and above the vibrations, and the polarisability is by Clausius and Mossotti's relation. A single permittivity is a mean over directions, and the single index and the reflectance follow from the mean electronic permittivity. The principal indices are listed lowest first, and the birefringence is their spread.", "Tensors have x along a and y in the plane of a and b, and a Born tensor is that of the atom at its site's listed position, with a row for each direction of the field. An element's sites are numbered in the structure's order.", "The listed frequencies are harmonic, at Γ and transverse, with each degenerate set given once, and a negative one is imaginary. Stability away from Γ wasn't calculated.", "The remaining notes are on the crystal's structure and ground state.", "In our tests on oxides, the gap in r²SCAN with a U missed measured ones by 0.5 eV on average, and was about as often too wide as too narrow.", "r²SCAN+U can choose the wrong magnetic order, or give one to a crystal that really has none."], "caution": "The crystal's structure or ground state is in some doubt; see the notes after the results.", "structure": {"cell": {"a": 11.846, "b": 6.072, "c": 7.937}, "sites": [["Rb", "4c", 0.0607, 0.25, 0.1232], ["Rb", "4c", 0.38, 0.25, 0.9985], ["Co", "4c", 0.1473, 0.25, 0.7251], ["Co", "4c", 0.2674, 0.25, 0.4053], ["O", "4c", 0.1236, 0.25, 0.4862], ["O", "8d", 0.1448, -0.0103, 0.8385]], "relaxed_in": "r²SCAN+U (U = 2.3 eV on Co)", "starting_structure": "a measured one from the Crystallography Open Database"}, "values": {"static_permittivity": null, "electronic_permittivity": 3.25, "ionic_permittivity": null, "refractive_index": 1.8, "principal_refractive_indices": [1.682, 1.776, 1.945], "birefringence": 0.263, "reflectance_below_the_gap": 0.082, "electronic_polarisability_Å3_per_formula_unit": 14.6, "static_permittivity_tensor": null, "electronic_permittivity_tensor": [[2.83, 0, 0], [0, 3.78, 0], [0, 0, 3.15]], "born_charges_e": [{"site": "Rb1", "mean": 1.23, "tensor": [[1.39, 0, -0.2], [0, 1.0, 0], [-0.18, 0, 1.3]]}, {"site": "Rb2", "mean": 1.18, "tensor": [[1.23, 0, -0.03], [0, 1.23, 0], [0.01, 0, 1.07]]}, {"site": "Co1", "mean": 2.13, "tensor": [[-0.2, 0, 0.04], [0, 4.25, 0], [0.11, 0, 2.33]]}, {"site": "Co2", "mean": 1.72, "tensor": [[1.52, 0, -0.76], [0, 3.12, 0], [-1.19, 0, 0.53]]}, {"site": "O1", "mean": -1.9, "tensor": [[-1.74, 0, 0.11], [0, -1.83, 0], [0.28, 0, -2.14]]}, {"site": "O2", "mean": -2.17, "tensor": [[-1.1, 0.1, -0.07], [0.62, -3.87, 0.87], [-0.23, 0.81, -1.55]]}], "infrared_active_frequencies_cm-1": [-152, 44, 50, 58, 74, 82, 82, 84, 96, 102, 108, 111, 127, 129, 134, 138, 145, 174, 182, 228, 249, 335, 339, 359, 474, 478, 586, 598, 606, 729, 761], "permittivity_that_each_adds": null, "other_optical_frequencies_cm-1": [-143, -142, -131, 21, 39, 40, 53, 56, 56, 68, 70, 75, 75, 75, 83, 85, 86, 89, 93, 99, 103, 103, 112, 112, 121, 122, 125, 137, 139, 143, 167, 173, 175, 180, 222, 243, 341, 342, 343, 351, 356, 475, 480, 586, 586, 587, 601, 618, 728, 762], "highest_polar_longitudinal_frequency_cm-1": 764}, "ground_state": {"method": "r²SCAN+U", "program": "dft", "energy_above_hull_meV_per_atom": 17, "magnetic_order": "ferrimagnetic"}, "notes_on_the_results": {"notes": ["The static permittivity is too unsure to count as a result. A vibration at Γ is imaginary, at 152i cm⁻¹, so in r²SCAN+U the crystal would distort, unless zero-point motion or heat holds it. The ions' response holds only at a minimum. Moving the atoms along the vibration at 152i cm⁻¹ would lower the space group to Pna2_1. From the electrons and the real vibrations alone, the static permittivity would be 5.86 along a, 12.4 along b and 6.91 along c, with a mean of 8.40. That leaves out a polar vibration that came out imaginary or at zero, so a real crystal's value may be far higher for a field along that vibration's dipole.", "The lowest optical vibration's kinetic energy is 72% O and 26% Co, and the highest one's 91% O.", "By site, the lowest vibration's kinetic energy is 36% O1, 36% O2 and 22% Co1.", "The structure's symmetry forbids piezoelectricity.", "For comparison, the crystal was relaxed again and calculated wholly in PBEsol, with a U of 3.32 eV on Co. Its volume there is 2.7% smaller. Its gap on the k-mesh is then 1.63 eV. That gives a mean electronic permittivity of 4.09 and no firm static one, with the lowest vibration at 131i cm⁻¹. That relaxation, and any run in PBEsol with phonons or Berry phases, count in this record's times, but not in its values.", "The remaining notes are on the crystal's structure and ground state.", "Learned potentials relaxed some other structures of this formula and put them higher, and DFT didn't calculate them, so one may still be lower.", "Its opposed Co moments are equal, as in an antiferromagnet, and it counts as ferrimagnetic only because no symmetry relates their sites."]}, "run_times": {"this_property": ["r²SCAN+U finite-difference Γ-point phonons with their ground state (28 atoms, 36 k-points, spin-polarised): 19 min on 16 vCPUs (Intel Xeon).", "r²SCAN+U single point with Berry-phase polarisation, 27 runs (28 atoms, 60 k-points, spin-polarised): 34 s to 3.8 min each on 16 vCPUs, summing to 51 min.", "HSE06 single point (28 atoms, 12 k-points, spin-polarised): 10 min on 16 vCPUs (Intel Xeon).", "HSE06 DFPT permittivity and Born charges with their ground state (28 atoms, 12 k-points, further k-points of its own for the field's response, spin-polarised): 15 min on 32 vCPUs (Intel Xeon).", "PBEsol+U single point, 2 runs (28 atoms, 16 k-points, spin-polarised): 50 to 58 s each on 4 vCPUs (Intel Xeon).", "PBEsol+U single point (28 atoms, 72 k-points, spin-polarised): 41 s on 16 vCPUs (Intel Xeon).", "PBEsol+U search for the lowest filling of the orbitals (28 atoms, 4 k-points, spin-polarised, light settings): 98 s on 4 vCPUs (Intel Xeon).", "PBEsol+U relaxation (28 atoms, 16 k-points, spin-polarised, 8 steps): 14 s on 16 vCPUs (AMD EPYC).", "PBEsol+U single point with band energies, 2 runs (28 atoms, 72 k-points, spin-polarised): 24 s (bands at 59 k-points) and 31 s (bands at 9 k-points) on 16 vCPUs.", "PBEsol+U DFPT Γ-point phonons, permittivity and Born charges with their ground state (28 atoms, 36 k-points, 144-point k-mesh for the field's response in a reduced basis, spin-polarised): 1.8 h on 16 vCPUs (Intel Xeon).", "Together these used 59 vCPU-hours."]}}